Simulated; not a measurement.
{"formula": "FeTiTe", "space_group": "F-43m", "property": "band gap under pressure", "method": {"name": "r²SCAN, from cells of slightly less and more volume with the shape and atoms relaxed, at 0 K", "program": "dft", "known_error": "In our tests of r²SCAN on nine mostly stiff crystals without moments, the gap's dE/d ln V was on average 1.0 eV from the measured one and its dE/dP 7 meV per GPa, though a soft crystal's error per GPa can be many times that."}, "notes": ["The slopes leave out spin–orbit coupling, which can change them.", "The remaining notes are on the crystal's structure and ground state.", "The gap in r²SCAN is typically 20 to 30% too narrow, by our tests.", "r²SCAN puts the magnetic metals Cr, Fe and Co too low in energy beside many of their compounds, so this crystal's energy above the hull may be too high."], "caution": "Some of these results are doubtful; see the notes after them.", "values": {"gap_slope_with_pressure_meV_per_GPa": 2.6, "gap_slope_with_log_volume_eV": -0.41, "least_direct_gap_slope_with_log_volume_eV": -2.06, "hydrostatic_bulk_modulus_GPa": 157}, "structure": {"cell": {"a": 5.844}, "sites": [["Fe", "4a", 0, 0, 0], ["Ti", "4c", 0.25, 0.25, 0.25], ["Te", "4d", 0.75, 0.75, 0.75]], "relaxed_in": "r²SCAN", "starting_structure": "a calculated one from the Materials Project"}, "ground_state": {"method": "r²SCAN", "program": "dft", "energy_above_hull_meV_per_atom": 150, "band_gap_eV": 1.28, "band_gap_with_spin_orbit_eV": 1.28, "magnetic_order": "none"}, "notes_on_the_results": {"notes": ["With 2% less and more volume (steps of 0.02 in ln V), and the shape and atoms relaxed, the pressure changes by +3.29 and −3.00 GPa, which is a bulk modulus of 157 GPa.", "The r²SCAN gap changes by +8 meV when squeezed and by −9 meV when stretched, so dE/d ln V is −0.41 eV and dE/dP is 2.6 meV per GPa.", "The least direct gap changes by +42 meV when squeezed and by −41 meV when stretched, so its dE/d ln V is −2.06 eV and its dE/dP is 13.1 meV per GPa.", "A slope of under 1 eV in the volume is within the method's error, so even its sign is unsure."]}, "run_times": {"this_property": ["r²SCAN relaxation in a fixed cell, 3 runs (3 atoms, 9×9×9 k-mesh, 1 step): 6 s each on 4 vCPUs (AMD EPYC), summing to 18 s.", "r²SCAN single point with band energies, 3 runs (3 atoms, 6×6×6 k-mesh, bands at 34 k-points): 4 to 5 s each on 4 vCPUs (AMD EPYC), summing to 13 s.", "Together these used 2.1 vCPU-minutes."]}}